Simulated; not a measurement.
{"layers_of": "EtCp", "formula": "C7H9", "series": "Only the coverage changes.", "abbreviations": {"EtCp": "ethylcyclopentadienyl, C7H9"}, "face": "Mo(110)", "about": "Part of a network of reactions for the thermal atomic layer deposition of Mo on itself. The slab was cut from the crystal at rev-vdW-DF2's lattice (a = 3.149 Å), and is 6.7 Å thick, with its lowest 50% of atoms held. In rev-vdW-DF2's tests of this slab with Cl, CO and an adatom, a finer k-mesh than the energies' moved an energy of adsorption by up to 0.03 eV (1.5%), a wider cell (where the site was the same) by 0.02 eV (0.8%), and more held layers by 0.02 eV (0.9%), where the percentages are of those energies' mean size. ", "method": "Plane-wave PAW DFT in our DFT code. rev-vdW-DF2 made the structures and vibrations, from starts that learned potentials proposed, and r²SCAN+rVV10, optB88-vdW and RPBE are single points on those structures. optB88-vdW is close kin to rev-vdW-DF2, so their agreement shows little. RPBE has no dispersion, so it binds large fragments too weakly, to the slab and to each other. A star marks what is adsorbed. Energies are electronic, with no zero-point energy unless they say so. PET-MAD ran with D3 dispersion. The slab is Mo100, with its lowest 50 atoms held, in a cell of 1.75 nm² by 27.5 Å, with a dipole correction. Its k-mesh is 2×2 shifted for structures and 3×3 for energies, which are extrapolated from a Gaussian smearing of 0.2 eV. Each energy had a search for lower electronic states. rev-vdW-DF2's also tested for a magnet, and the other methods have spin only where it found one. Each layer is the lowest that was found with every copy whole and touching the slab, and with no atom of the slab over about 1.8 Å from its site. It has to repeat with the cell, so an order that doesn't fit is missed. Copies may not come within bonding distance, of about 1.25 single bonds, except by metal, Si or B atoms, or as bare P. Nothing here tests a layer against breaking up, or against a compound of the film. The cell holds only a few copies, and some counts can't pack evenly in it. So where the binding jumps, and by how much, depends on the cell as well as on the ligand. ", "known_errors": ["Against 9 binding energies of H, O and small molecules on Ru, Rh and Ir, derived from measurements, the mean absolute error was 0.33 eV (29% of the mean size) in rev-vdW-DF2, 0.49 (43%) in r²SCAN+rVV10, 0.33 (29%) in optB88-vdW and 0.29 (25%) in RPBE. In rev-vdW-DF2, all of them were too strong. RPBE's error is mostly that of NH₃ and two alkanes, which it binds too weakly or not at all. In rev-vdW-DF2, 7 differences between them of over 0.2 eV (0.61 on average) were 25% off, and 100% had the right sign. So rev-vdW-DF2 missed our pass mark (0.2 eV and 25%, with differences under 50% off and 85% right in sign). Trends between faces are barely tested. No measured case had a halogen, a precursor or a large ligand, or was on Mo or a compound.", "Against the 7 densest layers seen in vacuum on Ru and Rh, the mean absolute error was 0.10 of a layer (17% of the mean size) in rev-vdW-DF2, 0.14 (23%) in r²SCAN+rVV10, 0.10 (17%) in optB88-vdW and 0.08 (14%) in RPBE. Ours end where one more molecule binds by under 30 kT, partly at assumed temperatures, and Cl's and Br's were 56% and 31% too dense in rev-vdW-DF2, though slow sticking may limit the measured ones. Against 2 measured falls of binding with coverage on Ru, the mean absolute error was 0.18 eV (41% of the mean size) in rev-vdW-DF2, 0.15 (34%) in r²SCAN+rVV10, 0.18 (40%) in optB88-vdW and 0.07 (16%) in RPBE. So rev-vdW-DF2 met our pass mark (20% in the layers, and 0.2 eV and 50% in the falls). No measured case was of a large ligand, or on Mo or a compound.", "For 42 random fragments and faces, a search twice as long from another seed differed by 0.010 eV a copy on average over 216 counts (4% of their mean change with coverage), and 0.24 at worst, where no atom of the slab had moved by over 0.8 Å. Where one had, it was 0.037 eV a copy on average over 69 counts (11% of their mean change with coverage), and 0.23 at worst.", "In 54 random cases with no spin in the narrower cells, VASP's r²SCAN+rVV10 gave the changes in a copy's mean energy with coverage within 0.011 eV of this program's on average (2.4% of their mean size), and 0.05 eV at worst."], "search": "At each count the learned potential PET-MAD began 80 to 128 relaxations, of ordered and random arrangements and of changes to the lowest. Another learned potential also ranked the lowest, with short anneals. DFT relaxed up to 5 of each count, and a lower one may exist.", "reaction": "7 CH4(g) → (EtCp)* + 9.5 H2(g)", "how_to_read": "A further copy's energy is the mean for those added since the row before. Structures have z from the clean slab's highest atom, and leave out H. Distances between copies leave out H.", "clean_face_in_rev-vdW-DF2": {"sides_Å": [[13.63, 0.0], [-4.54, 12.85]], "repeats_of_its_smallest_cell": 25, "work_function_eV": 4.84, "highest_atoms_Å": "Mo 0.00 0.00 -2.14; Mo -0.91 2.57 -2.14; Mo -1.82 5.14 -2.14; Mo -2.73 7.71 -2.14; Mo -3.64 10.28 -2.14; Mo 2.73 0.00 -2.14; Mo 1.82 2.57 -2.14; Mo 0.91 5.14 -2.14; Mo 0.00 7.71 -2.14; Mo -0.91 10.28 -2.14; Mo 5.45 0.00 -2.14; Mo 4.54 2.57 -2.14; Mo 3.64 5.14 -2.14; Mo 2.73 7.71 -2.14; Mo 1.82 10.28 -2.14; Mo 8.18 0.00 -2.14; Mo 7.27 2.57 -2.14; Mo 6.36 5.14 -2.14; Mo 5.45 7.71 -2.14; Mo 4.54 10.28 -2.14; Mo 10.91 0.00 -2.14; Mo 10.00 2.57 -2.14; Mo 9.09 5.14 -2.14; Mo 8.18 7.71 -2.14; Mo 7.27 10.28 -2.14; Mo 0.91 1.29 0.00; Mo 0.00 3.86 0.00; Mo -0.91 6.43 0.00; Mo -1.82 9.00 0.00; Mo -2.73 11.57 0.00; Mo 3.64 1.29 0.00; Mo 2.73 3.86 0.00; Mo 1.82 6.43 0.00; Mo 0.91 9.00 0.00; Mo 0.00 11.57 0.00; Mo 6.36 1.29 0.00; Mo 5.45 3.86 0.00; Mo 4.54 6.43 0.00; Mo 3.64 9.00 0.00; Mo 2.73 11.57 0.00; Mo 9.09 1.29 0.00; Mo 8.18 3.86 0.00; Mo 7.27 6.43 0.00; Mo 6.36 9.00 0.00; Mo 5.45 11.57 0.00; Mo 11.82 1.29 0.00; Mo 10.91 3.86 0.00; Mo 10.00 6.43 0.00; Mo 9.09 9.00 0.00; Mo 8.18 11.57 0.00"}, "layers": [{"copies": 1, "per_nm²": 0.6, "each_further_copy_eV": {"rev-vdW-DF2": 4.44, "r²SCAN+rVV10": 5.13, "optB88-vdW": 4.55, "RPBE": 6.84, "range": "2.40 eV, 46% of their mean size (0.69 eV without RPBE)", "signs": "agree"}, "in_rev-vdW-DF2": {"copies_by_their_bonds": {"C to 1 Mo; C to 2 Mo (×4)": 1}, "bonds_to_the_slab_Å": {"C–Mo": "2.23 to 2.51"}, "mean_bader_charge_e": -0.96, "work_function_eV": 4.31, "largest_move_of_a_slab_atom_Å": 0.12, "structure_Å": "C 11.43 4.59 4.69; C 11.62 4.86 3.19; C 10.90 3.85 2.33; C 9.46 3.83 2.14; C 8.98 2.43 2.04; C 10.20 1.56 2.04; C 11.36 2.48 2.14"}}, {"copies": 2, "per_nm²": 1.1, "each_further_copy_eV": {"rev-vdW-DF2": 4.43, "r²SCAN+rVV10": 5.1, "optB88-vdW": 4.53, "RPBE": 7.15, "range": "2.72 eV, 51% of their mean size (0.67 eV without RPBE)", "signs": "agree"}, "mean_of_all_copies_eV": {"rev-vdW-DF2": 4.44, "r²SCAN+rVV10": 5.12, "optB88-vdW": 4.54, "RPBE": 6.99}, "in_rev-vdW-DF2": {"copies_by_their_bonds": {"C to 1 Mo; C to 2 Mo (×4)": 2}, "bonds_to_the_slab_Å": {"C–Mo": "2.22 to 2.53"}, "to_the_nearest_other_copy_Å": "3.89", "mean_bader_charge_e": -1.04, "work_function_eV": 3.83, "largest_move_of_a_slab_atom_Å": 0.13, "structure_Å": "C 2.21 12.32 3.37; C 0.70 12.47 3.29; C 0.01 11.51 2.35; C 0.43 10.13 2.13; C -0.75 9.24 2.04; C -1.95 10.13 2.04; C -1.44 11.53 2.13; C 10.87 6.20 3.37; C 11.52 4.82 3.29; C 10.85 3.85 2.35; C 9.41 3.79 2.13; C 8.96 2.38 2.04; C 10.21 1.54 2.04; C 11.35 2.49 2.13"}}, {"copies": 3, "per_nm²": 1.7, "each_further_copy_eV": {"rev-vdW-DF2": 4.61, "r²SCAN+rVV10": 5.34, "optB88-vdW": 4.67, "RPBE": 7.12, "range": "2.51 eV, 46% of their mean size (0.73 eV without RPBE)", "signs": "agree"}, "mean_of_all_copies_eV": {"rev-vdW-DF2": 4.49, "r²SCAN+rVV10": 5.19, "optB88-vdW": 4.59, "RPBE": 7.04}, "in_rev-vdW-DF2": {"copies_by_their_bonds": {"C to 1 Mo; C to 2 Mo (×4)": 3}, "bonds_to_the_slab_Å": {"C–Mo": "2.22 to 2.52"}, "to_the_nearest_other_copy_Å": "3.89 to 4.50", "mean_bader_charge_e": -1.08, "work_function_eV": 3.53, "largest_move_of_a_slab_atom_Å": 0.14, "structure_Å": "C 2.17 12.35 3.40; C 0.66 12.47 3.31; C -0.01 11.51 2.35; C 0.43 10.14 2.14; C -0.74 9.23 2.04; C -1.96 10.11 2.05; C -1.46 11.51 2.13; C 10.93 6.16 3.41; C 11.54 4.77 3.31; C 10.86 3.83 2.35; C 9.42 3.78 2.14; C 8.95 2.38 2.04; C 10.19 1.52 2.05; C 11.34 2.46 2.13; C 2.25 3.18 4.72; C 2.05 2.89 3.23; C 2.75 3.89 2.35; C 2.29 5.26 2.15; C 3.45 6.18 2.05; C 4.68 5.32 2.05; C 4.20 3.92 2.15"}}, {"copies": 4, "per_nm²": 2.3, "each_further_copy_eV": {"rev-vdW-DF2": 4.79, "r²SCAN+rVV10": 5.45, "optB88-vdW": 4.88, "RPBE": 7.6, "range": "2.81 eV, 49% of their mean size (0.66 eV without RPBE)", "signs": "agree"}, "mean_of_all_copies_eV": {"rev-vdW-DF2": 4.57, "r²SCAN+rVV10": 5.26, "optB88-vdW": 4.66, "RPBE": 7.18}, "in_rev-vdW-DF2": {"copies_by_their_bonds": {"C to 1 Mo; C to 2 Mo (×4)": 3, "C to 1 Mo (×2); C to 2 Mo; C to 3 Mo (×2)": 1}, "bonds_to_the_slab_Å": {"C–Mo": "2.12 to 2.66"}, "to_the_nearest_other_copy_Å": "3.29 to 3.70", "mean_bader_charge_e": -1.15, "work_function_eV": 3.34, "largest_move_of_a_slab_atom_Å": 0.14, "structure_Å": "C -0.52 10.75 4.68; C -0.68 10.45 3.18; C 0.01 11.48 2.32; C -0.48 12.84 2.14; C 0.66 13.79 2.05; C 1.91 12.95 2.04; C 1.45 11.53 2.12; C 8.71 3.08 3.39; C 10.23 2.95 3.32; C 10.90 3.90 2.35; C 12.35 3.88 2.13; C 12.88 5.27 2.05; C 11.68 6.17 2.05; C 10.49 5.29 2.14; C 3.18 8.36 3.33; C 4.33 7.36 3.34; C 4.40 6.42 2.16; C 5.65 5.64 1.97; C 5.38 4.21 2.23; C 3.92 4.04 2.06; C 3.30 5.42 1.93; C 8.71 12.24 4.72; C 8.93 12.53 3.22; C 8.21 11.55 2.34; C 8.64 10.18 2.14; C 7.47 9.28 2.04; C 6.25 10.17 2.04; C 6.76 11.56 2.14"}}, {"copies": 5, "per_nm²": 2.9, "each_further_copy_eV": {"rev-vdW-DF2": 5.43, "r²SCAN+rVV10": 6.16, "optB88-vdW": 5.46, "RPBE": 8.49, "range": "3.06 eV, 48% of their mean size (0.73 eV without RPBE)", "signs": "agree"}, "mean_of_all_copies_eV": {"rev-vdW-DF2": 4.74, "r²SCAN+rVV10": 5.44, "optB88-vdW": 4.82, "RPBE": 7.44}, "in_rev-vdW-DF2": {"copies_by_their_bonds": {"C to 1 Mo (×2); C to 2 Mo (×3)": 2, "C to 1 Mo; C to 2 Mo (×4)": 2, "C to 1 Mo (×3); C to 2 Mo; C to 3 Mo": 1}, "bonds_to_the_slab_Å": {"C–Mo": "2.13 to 2.61"}, "to_the_nearest_other_copy_Å": "3.02 to 3.43", "mean_bader_charge_e": -1.11, "work_function_eV": 3.39, "largest_move_of_a_slab_atom_Å": 0.22, "structure_Å": "C 9.02 1.87 4.82; C 9.63 1.20 3.58; C 9.02 1.70 2.29; C 9.17 3.14 1.94; C 7.85 3.81 2.07; C 6.80 2.74 2.04; C 7.57 1.44 2.03; C 1.21 1.32 4.83; C 1.55 1.84 3.42; C 0.83 1.08 2.34; C 1.13 -0.34 2.06; C -0.13 -1.13 2.08; C -1.24 -0.15 2.05; C -0.62 1.20 2.14; C -1.50 5.73 4.54; C -1.40 5.45 3.04; C -2.22 6.44 2.23; C -1.75 7.83 2.05; C -2.97 8.72 2.02; C -4.13 7.81 2.10; C -3.67 6.45 2.31; C 4.79 7.22 4.73; C 5.21 7.43 3.27; C 4.49 6.49 2.33; C 4.97 5.13 2.16; C 3.83 4.18 2.06; C 2.58 5.03 2.03; C 3.05 6.45 2.11; C 0.80 12.58 4.65; C 0.40 12.68 3.17; C 1.01 11.57 2.34; C 0.26 10.33 2.22; C 1.17 9.19 2.19; C 2.50 9.79 1.96; C 2.44 11.23 2.26"}}, {"copies": 6, "per_nm²": 3.4, "each_further_copy_eV": {"rev-vdW-DF2": 7.2, "r²SCAN+rVV10": 7.98, "optB88-vdW": 7.19, "RPBE": 10.25, "range": "3.06 eV, 38% of their mean size (0.79 eV without RPBE)", "signs": "agree"}, "mean_of_all_copies_eV": {"rev-vdW-DF2": 5.15, "r²SCAN+rVV10": 5.86, "optB88-vdW": 5.22, "RPBE": 7.91}, "in_rev-vdW-DF2": {"copies_by_their_bonds": {"C to 1 Mo; C to 2 Mo (×4)": 3, "C to 1 Mo (×2); C to 2 Mo (×3)": 1, "C to 1 Mo (×2); C to 3 Mo; H to 1 Mo": 1, "C to 1 Mo (×3); C to 2 Mo; C to 3 Mo": 1}, "bonds_to_the_slab_Å": {"C–Mo": "2.14 to 2.65", "H–Mo": "1.98"}, "to_the_nearest_other_copy_Å": "2.97 to 3.07", "mean_bader_charge_e": -1.1, "work_function_eV": 3.38, "largest_move_of_a_slab_atom_Å": 0.26, "structure_Å": "C 9.05 2.20 4.80; C 9.58 1.38 3.61; C 8.96 1.80 2.30; C 9.08 3.23 1.90; C 7.74 3.87 2.01; C 6.72 2.78 2.03; C 7.53 1.50 2.05; C 1.03 1.28 4.84; C 1.50 1.93 3.53; C 0.93 1.22 2.33; C 1.30 -0.18 2.04; C 0.09 -1.03 1.97; C -1.08 -0.08 1.96; C -0.51 1.29 2.07; C -1.65 5.58 4.55; C -1.47 5.34 3.04; C -2.28 6.31 2.21; C -1.81 7.70 2.03; C -3.02 8.61 1.98; C -4.18 7.67 2.02; C -3.72 6.33 2.27; C 8.08 10.34 5.66; C 7.95 9.39 4.46; C 6.91 9.82 3.46; C 6.12 10.95 3.54; C 5.14 10.96 2.50; C 5.23 9.68 1.80; C 6.45 9.04 2.34; C 3.94 6.33 4.91; C 4.64 7.05 3.74; C 4.28 6.41 2.41; C 4.82 5.06 2.17; C 3.71 4.08 2.04; C 2.44 4.89 1.98; C 2.85 6.32 2.08; C 0.76 12.39 4.77; C 0.01 12.62 3.44; C 0.36 11.58 2.40; C -0.19 10.25 2.41; C 0.84 9.25 2.26; C 2.10 9.94 1.97; C 1.76 11.41 1.98"}}, {"copies": 7, "per_nm²": 4.0, "each_further_copy_eV": {"rev-vdW-DF2": 7.89, "r²SCAN+rVV10": 8.52, "optB88-vdW": 8.0, "RPBE": 11.27, "range": "3.38 eV, 38% of their mean size (0.63 eV without RPBE)", "signs": "agree"}, "mean_of_all_copies_eV": {"rev-vdW-DF2": 5.54, "r²SCAN+rVV10": 6.24, "optB88-vdW": 5.61, "RPBE": 8.39}, "in_rev-vdW-DF2": {"copies_by_their_bonds": {"C to 1 Mo (×2); C to 2 Mo (×3)": 2, "C to 1 Mo (×2); C to 2 Mo (×2); C to 3 Mo": 2, "C to 1 Mo; H to 1 Mo": 1, "C to 1 Mo; C to 2 Mo (×4)": 1, "C to 1 Mo (×2); C to 2 Mo; C to 3 Mo (×2)": 1}, "bonds_to_the_slab_Å": {"C–Mo": "2.08 to 2.69", "H–Mo": "2.07"}, "to_the_nearest_other_copy_Å": "2.95 to 3.18", "mean_bader_charge_e": -1.08, "work_function_eV": 3.52, "largest_move_of_a_slab_atom_Å": 0.25, "structure_Å": "C 7.23 3.35 6.92; C 6.27 3.99 5.90; C 6.97 4.36 4.63; C 7.82 5.51 4.46; C 8.43 5.42 3.22; C 7.93 4.24 2.52; C 7.05 3.60 3.49; C 3.00 4.87 4.86; C 2.62 3.82 3.80; C 2.96 4.31 2.39; C 2.39 5.63 2.08; C 3.49 6.63 2.01; C 4.75 5.88 2.03; C 4.37 4.44 1.99; C 2.69 11.23 4.80; C 2.03 10.75 3.50; C 2.55 11.53 2.31; C 2.20 12.93 2.09; C 3.41 13.75 1.98; C 4.56 12.78 1.93; C 3.97 11.42 2.00; C -0.73 7.29 4.76; C -0.67 6.19 3.68; C -0.67 6.75 2.25; C -1.99 7.36 1.89; C -1.86 8.81 2.12; C -0.44 9.12 1.95; C 0.34 7.84 2.00; C 6.38 9.37 4.73; C 5.61 8.82 3.52; C 6.33 9.10 2.20; C 6.91 10.47 1.94; C 8.42 10.33 2.01; C 8.74 8.89 2.20; C 7.47 8.18 1.90; C -2.11 12.41 4.79; C -2.27 11.33 3.71; C -2.20 11.88 2.28; C -3.12 13.02 2.04; C -2.29 14.25 2.05; C -0.89 13.91 2.17; C -0.87 12.46 1.93; C -1.24 1.61 4.80; C -1.65 0.70 3.63; C -1.75 1.46 2.30; C -2.90 2.39 2.20; C -2.47 3.76 2.27; C -1.05 3.75 1.93; C -0.58 2.32 1.89"}}], "denser_layers": "With 8 copies DFT's relaxations left no such layer: a copy rose out of contact with the slab (3 starts). So the last row is where the search ended, and a real layer may saturate before or after it.", "whether_the_methods_agree_on_further_copies": {"margin_eV": 0.05, "on_each_member's_sign": {"agree": 7, "disagree": 0}, "on_each_pair's_order": {"agree": 19, "disagree": 0, "too_close_to_tell": 2}}, "run_times": ["a search for a fragment's layers with the learned potential PET-MAD (244 atoms): 8,285 s on 16 vCPUs (AMD EPYC).", "anneals by molecular dynamics, and relaxations with a learned potential, and not DFT, 8 runs (116 to 228 atoms): 124 to 188 s each on one shared H100.", "relaxations with a learned potential, and not DFT, 8 runs (116 to 228 atoms): 2 to 10 s each on one shared H100.", "rev-vdW-DF2 relaxation of a slab in our DFT code, 34 runs (100 to 228 atoms): 112 to 3,086 s each on 16 vCPUs (AMD EPYC).", "a run of our DFT code that needed more memory, 6 runs (116 to 196 atoms): 204 to 380 s each on 16 vCPUs (AMD EPYC).", "rev-vdW-DF2 single point on a slab in our DFT code, with a search for lower electronic states, 7 runs (116 to 212 atoms): 272 to 373 s each on 32 vCPUs (AMD EPYC).", "r²SCAN+rVV10 single point on a slab in our DFT code, with a search for lower electronic states, 7 runs (100 to 196 atoms): 294 to 565 s each on 16 vCPUs (AMD EPYC).", "optB88-vdW single point on a slab in our DFT code, with a search for lower electronic states, 7 runs (100 to 196 atoms): 82 to 197 s each on 16 vCPUs (AMD EPYC).", "RPBE single point on a slab in our DFT code, with a search for lower electronic states, 7 runs (100 to 196 atoms): 78 to 202 s each on 16 vCPUs (AMD EPYC).", "rev-vdW-DF2 single point on a slab in our DFT code, with a search for lower electronic states, 2 runs (100 atoms): 46 to 698 s each on 16 vCPUs (AMD EPYC).", "r²SCAN+rVV10 single point on a slab in our DFT code, with a search for lower electronic states (212 atoms): 194 s on 32 vCPUs (AMD EPYC).", "optB88-vdW single point on a slab in our DFT code, with a search for lower electronic states (212 atoms): 116 s on 32 vCPUs (AMD EPYC).", "RPBE single point on a slab in our DFT code, with a search for lower electronic states (212 atoms): 70 s on 32 vCPUs (AMD EPYC)."]}